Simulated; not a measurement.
{"formula": "TiPd4Zn2Sn", "space_group": "P4/mmm", "property": "optical response and colour of a metal", "method": {"name": "r²SCAN", "program": "dft", "known_error": "In our tests on 21 metals, its reflectance near 633 nm missed the measured one by 4 percentage points in the median, but by 19 to 28 in copper, TiN and AuAl₂, and in an earlier test by 38 in VN."}, "notes": ["The spectrum is that of independent particles, without local fields or spin–orbit coupling. The free electrons' damping isn't calculated, but taken as 0.1 eV. The transitions between bands are smeared by 0.1 eV, and their lifetimes, which would smooth peaks and dips, are left out.", "A reflectance is a flat surface's at normal incidence, and the colour is that of its mirror reflection in daylight. They and ε are means over polarisations. The film is free-standing and has that mean ε, and the sunlight is AM1.5G. The sphere is far smaller than the wavelength, and a value for a range is a mean over photon energy.", "The lowest plasmon is taken as the first energy at which ε₁ rises through zero with an ε₂ under 2, or under 5 if that zero is sharp. The strongest peak of energy loss can lie far higher. Over 8 eV ε₁ often grazes zero, so the plasmon can be many eV wide, and another zero could have counted. Its energy hasn't been tested against measurement."], "values": {"unscreened_plasma_energy_of_free_electrons_eV": 4.95, "least_unscreened_plasma_energy_over_polarisations_eV": 4.86, "polarisation_of_plasmon_and_onset": "none, as they are those of the mean ε", "lowest_plasmon_eV": 12.61, "interband_onset_eV": null, "reflectance_percent": {"450 nm": 50, "550 nm": 56, "633 nm": 60, "650 nm": 59}, "permittivity_at_633_nm": {"ε1": -3.7, "ε2": 25}, "interband_ε2": {"0.5 eV": 38, "0.75 eV": 28, "1 eV": 23, "1.25 eV": 20, "1.5 eV": 23, "2 eV": 23, "3 eV": 13, "5 eV": 8.5}, "plasmonic_quality_−ε1/ε2_at_633_nm": 0.15, "colour_CIELAB": {"L*": 80, "a*": 1, "b*": 7, "C*": 7}, "sunlight_absorbed_by_an_opaque_piece_percent": 41, "daylight_through_a_10_nm_film_percent": 24, "width_of_hyperbolic_range_eV": 0.0, "absorption_of_a_small_sphere_in_water_um2_per_um3": {"400 to 700 nm": 16, "700 to 1350 nm": 5.8}, "mean_interband_ε2_from_800_to_2500_nm": 25}, "structure": {"cell": {"a": 4.409, "c": 6.314}, "sites": [["Ti", "1a", 0, 0, 0], ["Pd", "4i", 0, 0.5, 0.2415], ["Zn", "1b", 0, 0, 0.5], ["Zn", "1c", 0.5, 0.5, 0], ["Sn", "1d", 0.5, 0.5, 0.5]], "relaxed_in": "r²SCAN", "starting_structure": "a calculated one from the Open Quantum Materials Database"}, "ground_state": {"method": "r²SCAN", "program": "dft", "energy_above_hull_meV_per_atom": 101, "magnetic_order": "none"}, "notes_on_the_results": {"notes": ["The free electrons' plasma energy is 4.95 eV (5.0 across c and 4.9 along c). The mean ε₁ first rises through zero at 1.28 eV, but with an ε₂ of 21 that is too damped to count as a plasmon. The lowest zero that is sharp, or has little loss, is the plasmon at 12.61 eV.", "Up to 8 eV, the mean ε₂ of the transitions between bands has a local peak of 27 at 1.8 eV. It is already over 1 at 0.3 eV, the lowest energy that is looked at, so no onset is given. A clear window, in which it stays under 1 just above the plasmon, is looked for only where the plasmon lies under 5 eV.", "The absorption of a small sphere of it in water has no strong, clear peak between 0.5 and 5 eV, but rises to 52 μm² per μm³ by 5 eV. The sphere's plasmon needs ε₁ near −3.5 and a small ε₂.", "From 2.53 eV to 3.25 eV, ε₁ is negative for one polarisation and positive for another, and that is the widest of several such stretches. But to count as hyperbolic it has to be larger in size than ε₂ in both, and no such range is 0.05 eV wide. Within that stretch it comes nearest at 2.88 eV, where ε is 1.4 + 14i across c and −4.5 + 11i along c."]}, "run_times": {"this_property": ["r²SCAN single point with independent-particle optics (8 atoms, 490 k-points, 245-point k-mesh for the optics, 126 bands, k·p interpolation between the k-points): 37 s on 4 vCPUs (AMD EPYC)."]}}